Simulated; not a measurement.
{"title": "First ligand exchange, on α-cristobalite SiO₂(101) with 4.9 single silanols per nm²: Cu(hfac)₂ binds at O–H and loses hfac as Hhfac", "sort": "first ligand exchange", "process": "Steps of this sort occur in a precursor's half-cycle of atomic layer deposition. These molecules and this surface are one of many combinations that were calculated for comparison, and need not be a working process.", "equation": "O–H* + Cu(hfac)₂ → O–Cu(hfac)* + Hhfac", "notation": "A star marks what is bound to the surface. hfac is hexafluoroacetylacetonato.", "surface": "α-cristobalite SiO₂(101) with 4.9 single silanols per nm²", "molecules": ["Cu(hfac)₂, bis(hexafluoroacetylacetonato)copper", "Hhfac, hexafluoroacetylacetone (enol)"], "series": [{"series": "on several surfaces: Cu(hfac)₂ binds at X–H and loses hfac as Hhfac", "what_changes": "the surface", "here": "α-cristobalite SiO₂(101) with 4.9 single silanols per nm²"}, {"series": "on α-cristobalite SiO₂(101) with 4.9 single silanols per nm²: M(hfac)₂ binds at O–H and loses hfac as Hhfac", "what_changes": "the central atom M", "here": "Cu"}, {"series": "on α-cristobalite SiO₂(101) with 4.9 single silanols per nm²: CuL₂ binds at O–H and loses L as HL", "what_changes": "the ligand L", "here": "hfac"}, {"series": "on α-cristobalite SiO₂(101) with 4.9 single silanols per nm²: a precursor of Cu binds at O–H and loses hfac as Hhfac", "what_changes": "the rest of the precursor", "here": "Cu(hfac)₂"}], "method": {"slab": "The slab was cut from the bulk crystal, with two sheets of tetrahedra. Its lowest layers are held at the bulk's places, and their cut bonds are capped with H. Its top was annealed with the learned potential PET-MAD-S 1.6, and r²SCAN+rVV10 then chose among several forms. The cell has r²SCAN+rVV10's own lattice constants. For this record DFT relaxed all but the 40 held atoms of the slab's 112 (Si₃₂H₁₆O₆₄), in a periodic cell of 12.86 by 12.86 Å at 99° (1.63 nm²) that is 27.5 Å high.", "dft": "Plane-wave PAW DFT in our DFT code, with a cutoff of 570 eV (around which the plane waves fade out), the Γ point alone, Gaussian smearing of 0.01 eV and a dipole correction. Each gas is one molecule in a box, at the same cutoff. Structures were converged on r²SCAN+rVV10's own forces, to 0.03 eV/Å unless a doubt says otherwise, by our optimiser, in which a learned potential only chooses the next point. Each energy is then a single point with a search for lower electronic states, magnetic ones included. The values in HSE06-D3(BJ), rev-vdW-DF2, RPBE and ωB97M-V are such single points on r²SCAN+rVV10's structures, and not those methods' own minima or saddles. RPBE has no dispersion term, so can put a state that dispersion binds, as it does a large adsorbed molecule, far too high.", "search": "Paths were searched with the potential PET-MAD (PET-MAD-S 1.6, learned from r²SCAN without spin), with D3(BJ) added. From 16 choices of reacting atoms it relaxed 259 poses with the bonds half made, tried to climb from 38 of them to saddles, and drove the bonds from 20 other starts, and found 20 paths, repeats included. The choices were of these sorts: at an OH bonded to one Si, with that group's own hydrogen; at an OH bonded to one Si, with the proton of a neighbour, an OH bonded to one Si; at an OH bonded to one Si, with that group's own hydrogen, from a start that also touches an OH bonded to one Si. A second learned potential made 186 further searches for saddles and relaxed 200 poses of the adsorbed gas. The path that is given began as the second potential's proposal. 8 of the lowest paths were then tried in DFT. The record gives one that runs downhill from the gas if there is one, and otherwise the lowest, preferring those without side reactions. Each saddle has a negative curvature in DFT, and was followed down on both sides. A lower path, or another reaction altogether, may exist. Any barrier between the gas and the path's start wasn't searched for in DFT.", "zero_point_terms": "They are harmonic, from the vibrations of 13 atoms at and around the reacting bonds, with all the others held. Each is for r²SCAN+rVV10's own states, and needn't suit a method whose value is between others. None is given for a value whose free molecule isn't wholly among those atoms.", "warnings": "The optimiser's points go through the program's interface for dynamics, which can warn of a trajectory's energy whenever the search jumps to an unrelated structure. A real change of electronic state at a given structure shows against its single point, and is then listed as a doubt."}, "known_errors": ["This sort of step missed our check against measurements. Against 4 measured apparent activation energies, of silanes with silica's OH and of water with Al–CH₃, with zero-point terms added, r²SCAN+rVV10 was off by 0.27 eV on average (31% of their mean size), and too low in 2. On the same structures the error was 0.26 eV (30%) in HSE06-D3(BJ), 0.28 eV (33%) in rev-vdW-DF2, 0.48 eV (56%) in RPBE. Of 5 differences over 0.3 eV between those cases, r²SCAN+rVV10 had the right sign in 3, and was off by 0.45 eV (55%) on average. One reference was measured in supercritical CO₂, and one is our slope through two measured rates. No barrier of a metal precursor, or on a nitride, was checked. As a rough test of energies, one molecule's ligand exchanges in r²SCAN+rVV10 released this share of a whole cycle's measured heat, which includes the film's condensation: 72% for Al₂O₃.", "In 97 random steps of this kind, searched with one potential, a second search with twice the tries found a path more than 0.1 eV lower, or one with no barrier, in 16, where barriers averaged 0.9 eV. Three slower ones hadn't ended, and neither search can find a mechanism that wasn't among its routes.", "On our structures, mostly of non-metals, VASP's single points repeated 133 of r²SCAN+rVV10's barriers to 0.008 eV on average (1% of their mean size), and 159 reaction energies to 0.012 eV (1%). A finer k-mesh moved such values by under 0.01 eV on average (under 1%), and by 0.17 eV at most.", "Energies are electronic ones, extrapolated to no smearing, with no zero-point, thermal or entropy terms and no spin–orbit coupling. They hold for this slab and coverage, and the slab's size wasn't varied for this case."], "doubts": ["Some of these results are doubtful; see the notes after them."], "reacting_bonds": {"site_and_mechanism": "at an OH bonded to one Si, with that group's own hydrogen, from a start that also touches an OH bonded to one Si", "bonds_to_form": ["H102–O133", "Cu113–O98"], "bonds_to_break": ["O98–H102"], "pairs_that_the_search_drew_together": ["Cu113–O105"], "bonds_free_to_break_or_stay": ["Cu113–O133", "Cu113–O140"]}, "outcome": "Two saddles were found on the path. The path's largest rise is from the adsorbed complex to the products apart.", "values": [{"quantity": "barrier", "definition": "The energy of saddle 2 less that of the adsorbed complex. It's the path's largest rise from a minimum to a later saddle. The path itself starts 0.20 eV above the latter, and no barrier between those two was calculated.", "eV": {"r²SCAN+rVV10": 0.92, "HSE06-D3(BJ)": 0.88, "rev-vdW-DF2": 0.91, "RPBE": 1.09, "ωB97M-V": 0.81}, "agreement": "The slab's 4 methods with dispersion span 0.11 eV, or 12% of r²SCAN+rVV10's value.", "zero_point_term_to_add_eV": {"r²SCAN+rVV10": 0.01}}, {"quantity": "saddle's energy from the gas", "definition": "The energy of saddle 2 less that of the reactants apart. It's negative where the saddle lies below the gas's level.", "eV": {"r²SCAN+rVV10": -0.44, "HSE06-D3(BJ)": -0.31, "rev-vdW-DF2": -0.11, "RPBE": 1.63, "ωB97M-V": -0.56}, "agreement": "The slab's 4 methods with dispersion agree on the sign, and span 0.45 eV, or 102% of r²SCAN+rVV10's value. RPBE, without dispersion, has the opposite sign to r²SCAN+rVV10."}, {"quantity": "reverse barrier", "definition": "The energy of saddle 2 less that of intermediate 4. It's the largest such rise on the way back from the path's end.", "eV": {"r²SCAN+rVV10": 0.12, "HSE06-D3(BJ)": 0.14, "rev-vdW-DF2": 0.17, "RPBE": 0.24, "ωB97M-V": 0.1}, "agreement": "The slab's 4 methods with dispersion span 0.07 eV, or 58% of r²SCAN+rVV10's value.", "zero_point_term_to_add_eV": {"r²SCAN+rVV10": 0.0}}, {"quantity": "largest rise", "definition": "Each method's own largest rise from one state to a later one, between the reactants and the products, among the states that it calculated. In r²SCAN+rVV10 it's from the adsorbed complex to the products apart.", "eV": {"r²SCAN+rVV10": 1.77, "HSE06-D3(BJ)": 1.51, "rev-vdW-DF2": 1.42, "RPBE": 1.63, "ωB97M-V": 1.7}, "agreement": "The slab's 4 methods with dispersion span 0.35 eV, or 20% of r²SCAN+rVV10's value."}, {"quantity": "adsorption energy", "definition": "The energy of the adsorbed complex less that of the reactants apart. It's negative where the gas binds, before it reacts. Only places near the reacting sites were searched.", "eV": {"r²SCAN+rVV10": -1.36, "HSE06-D3(BJ)": -1.18, "rev-vdW-DF2": -1.03, "RPBE": 0.54, "ωB97M-V": -1.38}, "agreement": "The slab's 4 methods with dispersion agree on the sign, and span 0.35 eV, or 26% of r²SCAN+rVV10's value. RPBE, without dispersion, has the opposite sign to r²SCAN+rVV10."}, {"quantity": "reaction energy", "definition": "The energy of the products apart less that of the reactants apart. It's negative where the step releases energy. The surface after was relaxed from this path's end, and may not be in its lowest form.", "eV": {"r²SCAN+rVV10": 0.41, "HSE06-D3(BJ)": 0.32, "rev-vdW-DF2": 0.4, "RPBE": 0.92, "ωB97M-V": 0.32}, "agreement": "The slab's 4 methods with dispersion agree on the sign, and span 0.09 eV, or 22% of r²SCAN+rVV10's value. RPBE, without dispersion, has the same sign as r²SCAN+rVV10."}, {"quantity": "reaction energy before anything leaves", "definition": "The energy of the path's end less that of the reactants apart.", "eV": {"r²SCAN+rVV10": -0.51, "HSE06-D3(BJ)": -0.42, "rev-vdW-DF2": -0.24, "RPBE": 1.39, "ωB97M-V": -0.61}, "agreement": "The slab's 4 methods with dispersion agree on the sign, and span 0.37 eV, or 73% of r²SCAN+rVV10's value. RPBE, without dispersion, has the opposite sign to r²SCAN+rVV10."}, {"quantity": "desorption energy of what leaves", "definition": "The energy of the products apart less that of the path's end. It includes the surface's relaxation afterwards, and no barrier to it was searched for.", "eV": {"r²SCAN+rVV10": 0.92, "HSE06-D3(BJ)": 0.74, "rev-vdW-DF2": 0.64, "RPBE": -0.47, "ωB97M-V": 0.94}, "agreement": "The slab's 4 methods with dispersion agree on the sign, and span 0.30 eV, or 33% of r²SCAN+rVV10's value. RPBE, without dispersion, has the opposite sign to r²SCAN+rVV10."}], "notes": ["Where two minima follow each other on the path, the saddle between them wasn't located. They can differ in conformation or in bonding.", "A separate search over sites and conformers found no product of this equation alone that lies more than 0.05 eV below this path's.", "No rate is given, since the barrier or the vibrations that were calculated don't support one."], "states": {"about": "All of these are r²SCAN+rVV10's, unless a key names another method. An atom's number is its place in the cell, and a bonded neighbour is any atom within about 1.3 times the sum of the covalent radii, which at a saddle can be a mere contact. Energies count from the surface before the step, with any arriving gas far away. An imaginary wavenumber is from DFT's curvature along a direction that the optimiser's model gave, so its size is a lower limit. Stiff vibrations are the harmonic ones above 1300 cm⁻¹, of the atoms around the reacting bonds alone. Atoms' moments are Hirshfeld's. A slab's gap and edges are those of the whole thin slab at its k-points, surface states and underside included, so they aren't the material's own. Where a molecule has no bound empty level, its LUMO is a state of its box. The dipole is the whole cell's, and is positive where its positive end is on top.", "in_order": [{"state": "the surface before the step", "is": "a minimum", "lengths_Å": {"O98–H102": 0.97}, "stiff_vibrations_per_cm": [3734, 3803], "bonded_neighbours_Å": {"O98": "H102 0.97, Si74 1.63", "H102": "O98 0.97", "O105": "H109 0.96, Si81 1.63"}, "bader_charges_e": {"O98": -1.46, "H102": 0.62, "O105": -1.45}, "gap_eV": {"r²SCAN+rVV10": 6.72, "HSE06-D3(BJ)": 7.77}, "band_edges_from_the_vacuum_eV": {"r²SCAN+rVV10": {"highest_filled": -8.31, "lowest_empty": -1.59}, "HSE06-D3(BJ)": {"highest_filled": -9.17, "lowest_empty": -1.4}}, "dipole_e_Å": -0.08}, {"state": "the arriving gas", "is": "a molecule of CuC₁₀H₂O₄F₁₂", "lengths_Å": {"Cu113–O133": 1.91, "Cu113–O140": 1.91}, "stiff_vibrations_per_cm": [1476, 1612], "bonded_neighbours_Å": {"Cu113": "O126 1.91, O133 1.91, O119 1.91, O140 1.91", "O133": "C132 1.26, Cu113 1.91", "O140": "C135 1.26, Cu113 1.91"}, "bader_charges_e": {"Cu113": 1.24, "O133": -1.15, "O140": -1.15}, "moments_muB": {"molecule": 1.0, "Cu113": 0.63}, "homo_lumo_gap_eV": {"r²SCAN+rVV10": 1.88, "HSE06-D3(BJ)": 4.08}}, {"state": "the adsorbed complex", "is": "a minimum off the path, the lowest that was found with the gas whole, which may lie at another site", "energy_eV": -1.36, "lengths_Å": {"Cu113–O133": 1.92, "Cu113–O140": 1.95, "Cu113–O105": 2.45, "O140–H110": 1.98}, "stiff_vibrations_per_cm": [1477, 1614, 3697, 3811], "bonded_neighbours_Å": {"O105": "H109 0.96, Si81 1.63", "H110": "O106 0.97", "Cu113": "O126 1.91, O133 1.92, O119 1.93, O140 1.95", "O133": "C132 1.26, Cu113 1.92", "O140": "C135 1.26, Cu113 1.95"}, "bader_charges_e": {"O105": -1.44, "H110": 0.65, "Cu113": 1.26, "O133": -1.15, "O140": -1.17, "sum over the atoms from the gas": -0.04}, "moments_muB": {"cell": 1.0, "Cu113": 0.65}, "gap_eV": {"r²SCAN+rVV10": 1.93, "HSE06-D3(BJ)": 3.93}, "dipole_e_Å": -0.07}, {"state": "the path's start", "is": "a minimum", "energy_eV": -1.16, "lengths_Å": {"H102–O133": 2.81, "Cu113–O98": 3.57, "O98–H102": 0.97, "Cu113–O105": 2.62, "Cu113–O133": 1.92, "Cu113–O140": 1.91}}, {"state": "intermediate 1", "is": "a minimum", "energy_eV": -1.2, "lengths_Å": {"H102–O133": 2.69, "Cu113–O98": 3.23, "O98–H102": 0.97, "Cu113–O105": 2.76, "Cu113–O133": 1.92, "Cu113–O140": 1.9}}, {"state": "saddle 1", "is": "a saddle", "energy_eV": -0.87, "lengths_Å": {"H102–O133": 1.6, "Cu113–O98": 2.04, "O98–H102": 1.0, "Cu113–O105": 2.52, "Cu113–O133": 2.59, "Cu113–O140": 1.93}, "angles_deg": {"O98–H102–O133": 149, "Cu113–O133–H102": 59, "H102–O98–Cu113": 87, "O133–Cu113–O98": 64, "O140–Cu113–O98": 92}, "imaginary_wavenumber_per_cm": 36, "stiff_vibrations_per_cm": [1496, 1633, 3134, 3663], "bonded_neighbours_Å": {"O98": "H102 1.00, Si74 1.65, Cu113 2.04", "H102": "O98 1.00", "O105": "H109 0.97, Si81 1.64", "Cu113": "O126 1.91, O140 1.93, O119 1.94, O98 2.04", "O133": "C132 1.25", "O140": "C135 1.26, Cu113 1.93"}, "bader_charges_e": {"O98": -1.45, "H102": 0.66, "O105": -1.46, "Cu113": 1.29, "O133": -1.21, "O140": -1.17}, "moments_muB": {"cell": 1.0, "Cu113": 0.67}, "gap_eV": {"r²SCAN+rVV10": 1.85, "HSE06-D3(BJ)": 3.48}, "dipole_e_Å": -0.11}, {"state": "intermediate 2", "is": "a minimum", "energy_eV": -0.9, "lengths_Å": {"H102–O133": 1.44, "Cu113–O98": 1.98, "O98–H102": 1.04, "Cu113–O105": 2.42, "Cu113–O133": 3.08, "Cu113–O140": 1.93}}, {"state": "intermediate 3", "is": "a minimum", "energy_eV": -0.85, "lengths_Å": {"H102–O133": 1.41, "Cu113–O98": 1.95, "O98–H102": 1.05, "Cu113–O105": 2.66, "Cu113–O133": 3.23, "Cu113–O140": 1.93}}, {"state": "saddle 2", "is": "a saddle", "energy_eV": -0.44, "lengths_Å": {"H102–O133": 0.98, "Cu113–O98": 1.84, "O98–H102": 2.37, "Cu113–O105": 2.34, "Cu113–O133": 3.96, "Cu113–O140": 2.13}, "angles_deg": {"O98–H102–O133": 141, "Cu113–O133–H102": 5, "H102–O98–Cu113": 89, "O133–Cu113–O98": 52, "O140–Cu113–O98": 82}, "imaginary_wavenumber_per_cm": 74, "stiff_vibrations_per_cm": [1400, 1463, 1629, 3446, 3626], "bonded_neighbours_Å": {"O98": "Si74 1.59, Cu113 1.84", "H102": "O133 0.98", "O105": "H109 0.97, Si81 1.65", "Cu113": "O98 1.84, O126 1.87, O119 2.04, O140 2.13", "O133": "H102 0.98, C132 1.31", "O140": "C135 1.24, Cu113 2.13"}, "bader_charges_e": {"O98": -1.5, "H102": 0.66, "O105": -1.45, "Cu113": 1.31, "O133": -1.17, "O140": -1.17}, "moments_muB": {"cell": 1.0, "Cu113": 0.71}, "gap_eV": {"r²SCAN+rVV10": 1.59, "HSE06-D3(BJ)": 3.38}, "dipole_e_Å": 0.23}, {"state": "intermediate 4", "is": "a minimum", "energy_eV": -0.56, "lengths_Å": {"H102–O133": 1.0, "Cu113–O98": 1.81, "O98–H102": 3.73, "Cu113–O105": 2.62, "Cu113–O133": 4.55, "Cu113–O140": 2.42}, "stiff_vibrations_per_cm": [1395, 1533, 1619, 3024, 3698], "bonded_neighbours_Å": {"O98": "Si74 1.59, Cu113 1.81", "H102": "O133 1.00", "O105": "H109 0.97, Si81 1.64", "Cu113": "O98 1.81, O126 1.86, O119 1.95", "O133": "H102 1.00, C132 1.31", "O140": "C135 1.25"}, "bader_charges_e": {"O98": -1.49, "H102": 0.65, "O105": -1.45, "Cu113": 1.28, "O133": -1.16, "O140": -1.18}, "moments_muB": {"cell": 1.0, "Cu113": 0.7}, "gap_eV": {"r²SCAN+rVV10": 1.61, "HSE06-D3(BJ)": 3.64}, "dipole_e_Å": 0.23}, {"state": "the path's end", "is": "a minimum", "energy_eV": -0.51, "lengths_Å": {"H102–O133": 1.0, "Cu113–O98": 1.81, "O98–H102": 3.46, "Cu113–O105": 2.69, "Cu113–O133": 4.4, "Cu113–O140": 2.35}, "stiff_vibrations_per_cm": [1394, 1527, 1616, 3065, 3685], "bonded_neighbours_Å": {"O98": "Si74 1.59, Cu113 1.81", "H102": "O133 1.00", "O105": "H109 0.97, Si81 1.64", "Cu113": "O98 1.81, O126 1.86, O119 1.96", "O133": "H102 1.00, C132 1.31", "O140": "C135 1.25"}, "bader_charges_e": {"O98": -1.49, "H102": 0.65, "O105": -1.46, "Cu113": 1.29, "O133": -1.16, "O140": -1.18}, "moments_muB": {"cell": 1.0, "Cu113": 0.7}, "gap_eV": {"r²SCAN+rVV10": 1.65, "HSE06-D3(BJ)": 3.65}, "dipole_e_Å": 0.3}, {"state": "the surface after the step", "is": "a minimum", "lengths_Å": {"Cu113–O98": 1.78, "Cu113–O105": 2.43}, "stiff_vibrations_per_cm": [3672], "bonded_neighbours_Å": {"O98": "Si74 1.60, Cu113 1.78", "O105": "H109 0.97, Si81 1.64", "Cu113": "O98 1.78, O126 1.87, O119 1.92"}, "bader_charges_e": {"O98": -1.45, "O105": -1.45, "Cu113": 1.23}, "moments_muB": {"cell": 1.0, "Cu113": 0.65, "O98": 0.13}, "gap_eV": {"r²SCAN+rVV10": 1.56, "HSE06-D3(BJ)": 3.63}, "band_edges_from_the_vacuum_eV": {"r²SCAN+rVV10": {"highest_filled": -6.94, "lowest_empty": -5.38}, "HSE06-D3(BJ)": {"highest_filled": -8.01, "lowest_empty": -4.38}}, "dipole_e_Å": 0.21}, {"state": "the leaving gas", "is": "a molecule of C₅H₂O₂F₆", "lengths_Å": {"H102–O133": 1.01}, "stiff_vibrations_per_cm": [1388, 1543, 1665, 2892], "bonded_neighbours_Å": {"H102": "O133 1.01", "O133": "H102 1.01, C132 1.31", "O140": "C135 1.23"}, "bader_charges_e": {"H102": 0.65, "O133": -1.16, "O140": -1.15}, "homo_lumo_gap_eV": {"r²SCAN+rVV10": 3.76, "HSE06-D3(BJ)": 4.67}}]}, "structures": {"about": "Positions in Å of the reacting groups and the atoms that hold them, with the vacuum along +z. The slab is periodic in its plane, so two bonded atoms may be printed a cell apart. The minima and saddles are r²SCAN+rVV10's.", "the path's start": "Si74 1.19 10.63 12.32; Si81 5.05 12.14 12.74; O98 1.27 11.33 13.78; H102 1.20 12.29 13.88; O105 4.83 11.36 14.16; H109 4.94 10.39 14.11; Cu113 3.61 11.29 16.48; F114 3.42 15.76 16.14; C115 4.65 15.30 15.87; F116 5.54 16.10 16.46; F117 4.83 15.38 14.54; C118 4.81 13.83 16.29; O119 3.72 13.20 16.33; C120 6.10 13.35 16.48; C121 6.33 12.00 16.74; C122 7.79 11.52 16.82; F123 7.97 10.65 17.81; F124 8.10 10.90 15.66; F125 8.66 12.52 16.97; O126 5.49 11.08 16.88; H127 6.93 14.03 16.39; F128 -0.65 12.39 15.77; C129 -0.59 11.14 16.26; F130 -1.35 10.36 15.49; F131 -1.13 11.16 17.49; C132 0.87 10.64 16.34; O133 1.71 11.55 16.55; C134 1.09 9.27 16.24; C135 2.38 8.75 16.31; C136 2.55 7.22 16.27; F137 3.12 6.84 15.11; F138 1.39 6.57 16.38; F139 3.35 6.83 17.27; O140 3.46 9.38 16.40; H141 0.25 8.60 16.09", "saddle 1": "Si74 1.20 10.65 12.29; Si81 5.03 12.19 12.72; O98 1.36 11.35 13.78; H102 0.60 11.20 14.41; O105 4.77 11.36 14.12; H109 5.07 10.44 14.12; Cu113 2.60 11.07 15.37; F114 2.90 15.69 16.13; C115 4.02 14.99 15.96; F116 4.96 15.51 16.75; F117 4.42 15.13 14.69; C118 3.77 13.50 16.24; O119 2.84 12.99 15.54; C120 4.56 12.87 17.19; C121 4.41 11.51 17.48; C122 5.29 10.87 18.57; F123 4.54 10.22 19.45; F124 6.12 9.99 17.99; F125 6.03 11.78 19.22; O126 3.62 10.70 16.95; H127 5.31 13.44 17.71; F128 -2.54 10.52 16.02; C129 -1.80 9.58 16.61; F130 -2.37 8.38 16.32; F131 -1.88 9.74 17.93; C132 -0.33 9.66 16.14; O133 0.08 10.81 15.87; C134 0.37 8.45 16.11; C135 1.70 8.32 15.71; C136 2.38 6.95 15.94; F137 3.05 6.53 14.86; F138 1.50 5.98 16.27; F139 3.25 7.07 16.95; O140 2.49 9.16 15.20; H141 -0.14 7.55 16.43", "saddle 2": "Si74 1.20 10.67 12.42; Si81 5.01 12.19 12.68; O98 1.37 11.37 13.85; H102 -0.17 12.21 15.43; O105 4.68 11.32 14.04; H109 4.97 10.39 14.03; Cu113 2.64 11.24 15.17; F114 3.27 15.81 16.22; C115 4.36 15.06 16.02; F116 5.31 15.46 16.88; F117 4.81 15.29 14.77; C118 4.03 13.56 16.16; O119 3.01 13.21 15.51; C120 4.88 12.76 16.91; C121 4.69 11.39 17.04; C122 5.68 10.57 17.88; F123 5.05 10.00 18.91; F124 6.22 9.60 17.13; F125 6.68 11.31 18.37; O126 3.79 10.67 16.53; H127 5.72 13.22 17.41; F128 -3.77 12.09 14.71; C129 -3.31 11.62 15.87; F130 -3.99 10.53 16.19; F131 -3.54 12.55 16.81; C132 -1.81 11.34 15.82; O133 -1.13 12.43 15.53; C134 -1.30 10.11 16.08; C135 0.10 9.93 16.23; C136 0.68 8.50 16.26; F137 1.79 8.45 15.51; F138 -0.19 7.60 15.79; F139 1.00 8.16 17.51; O140 0.91 10.86 16.36; H141 -1.97 9.27 16.17", "the path's end": "Si74 1.17 10.63 12.41; Si81 5.05 12.19 12.72; O98 1.21 11.29 13.85; H102 -0.70 12.36 16.53; O105 4.77 11.38 14.12; H109 4.99 10.44 14.10; Cu113 2.34 11.26 15.26; F114 3.18 15.75 16.17; C115 4.24 14.95 16.02; F116 5.18 15.33 16.88; F117 4.71 15.12 14.78; C118 3.83 13.47 16.20; O119 2.82 13.14 15.51; C120 4.61 12.66 17.01; C121 4.36 11.30 17.15; C122 5.27 10.44 18.03; F123 4.56 9.86 19.01; F124 5.84 9.48 17.29; F125 6.25 11.16 18.60; O126 3.44 10.63 16.61; H127 5.46 13.09 17.53; F128 -4.09 12.33 14.73; C129 -3.84 11.90 15.98; F130 -4.56 10.79 16.18; F131 -4.25 12.84 16.83; C132 -2.35 11.62 16.16; O133 -1.65 12.67 16.46; C134 -1.84 10.36 15.99; C135 -0.44 10.18 16.14; C136 0.11 8.76 15.92; F137 1.39 8.80 15.50; F138 -0.61 8.09 15.02; F139 0.08 8.09 17.08; O140 0.35 11.07 16.49; H141 -2.49 9.54 15.71"}, "notes_on_the_results": {"doubts": ["In saddle 2 the molecule comes within 3.0 Å of its periodic image, so the values are those of a crowded layer.", "At saddle 2 none of the step's own bonds is clearly forming or breaking: each is either well beyond a bond's length or little changed by the unstable mode, in which H102 moves most. So it's either a very loose saddle or that of another motion on the way, such as a group's turning. Values that rest on it are this path's, and a better path may lie lower."]}, "run_times": ["search for the step's paths with the learned potential PET-MAD and D3(BJ) (141 atoms): 10,482 s on 16 vCPUs (AMD EPYC).", "first guesses at the step's saddles with the learned potential PET-MAD and D3(BJ) (141 atoms): 595 s on 16 vCPUs (AMD EPYC).", "searches for saddles and their ends with a learned potential, and not DFT, 3 runs (141 atoms): 66 to 338 s each on one shared H100.", "turning groups about their bonds, with no energies: 4 s on 4 vCPUs (AMD EPYC).", "relaxations with a learned potential, and not DFT, 2 runs (126 to 141 atoms): 52 to 70 s each on one shared H100.", "checks of the proposed structures with the learned potential PET-MAD and D3(BJ), 2 runs (141 atoms): 142 to 1,132 s each on 8 vCPUs (AMD EPYC).", "r²SCAN+rVV10 relaxation in our DFT code, with the learned potential PET-MAD choosing the steps, 12 runs (112 to 141 atoms): 35 to 992 s each on 16 vCPUs (AMD EPYC, Intel Xeon).", "r²SCAN+rVV10 single point in our DFT code, with a search for lower electronic states, 20 runs (112 to 141 atoms): 54 to 418 s each on 16 vCPUs (AMD EPYC, AMD EPYC 9755, Intel Xeon).", "r²SCAN+rVV10 relaxation of a molecule in our DFT code, with the learned potential PET-MAD choosing the steps (29 atoms): 116 s on 16 vCPUs (AMD EPYC).", "r²SCAN+rVV10 single point of a molecule in our DFT code, with a search for lower electronic states (29 atoms): 62 s on 16 vCPUs (AMD EPYC).", "r²SCAN+rVV10 search for saddles and their ends in our DFT code, with the learned potential PET-MAD choosing the steps (141 atoms): 34,169 s on 16 vCPUs (Intel Xeon).", "search for the lowest product with the learned potential PET-MAD and D3(BJ) (141 atoms): 598 s on 16 vCPUs (Intel Xeon).", "r²SCAN+rVV10 relaxation of a molecule in our DFT code, with the learned potential PET-MAD choosing the steps, 2 runs (15 atoms): 56 to 91 s each on 8 vCPUs (Intel Xeon).", "r²SCAN+rVV10 single point of a molecule in our DFT code, with a search for lower electronic states, 2 runs (15 atoms): 97 to 104 s each on 8 vCPUs (AMD EPYC 9755, Intel Xeon).", "rev-vdW-DF2 single point of a molecule in our DFT code, with a search for lower electronic states (29 atoms): 98 s on 16 vCPUs (Intel Xeon).", "RPBE single point of a molecule in our DFT code, with a search for lower electronic states (29 atoms): 35 s on 16 vCPUs (AMD EPYC).", "HSE06-D3(BJ) single point of a molecule in our DFT code, with a search for lower electronic states, 2 runs (15 to 29 atoms): 11 to 13 s each on one H100.", "ωB97M-V single point of a molecule in our DFT code, with a search for lower electronic states, 2 runs (15 to 29 atoms): 16 to 37 s each on one H100.", "rev-vdW-DF2 single point of a molecule in our DFT code, with a search for lower electronic states (15 atoms): 47 s on 8 vCPUs (Intel Xeon).", "RPBE single point of a molecule in our DFT code, with a search for lower electronic states (15 atoms): 34 s on 8 vCPUs (Intel Xeon).", "rev-vdW-DF2 single point in our DFT code, with a search for lower electronic states, 2 runs (112 to 141 atoms): 55 to 135 s each on 16 vCPUs (Intel Xeon, Intel Xeon 6975P-C).", "RPBE single point in our DFT code, with a search for lower electronic states, 2 runs (112 to 141 atoms): 33 to 74 s each on 16 vCPUs (Intel Xeon, Intel Xeon 6975P-C).", "HSE06-D3(BJ) single point in our DFT code, with a search for lower electronic states (112 atoms): 234 s on 16 vCPUs (AMD EPYC).", "ωB97M-V single point in our DFT code, with a search for lower electronic states (112 atoms): 1,060 s on 16 vCPUs (Intel Xeon).", "rev-vdW-DF2 single points on 5 structures in our DFT code, with a search for lower electronic states (141 atoms): 1,346 s on 16 vCPUs (Intel Xeon).", "RPBE single points on 5 structures in our DFT code, with a search for lower electronic states (141 atoms): 468 s on 16 vCPUs (Intel Xeon).", "HSE06-D3(BJ) single points on 5 structures in our DFT code, with a search for lower electronic states (141 atoms): 86 s on one H100.", "ωB97M-V single points on 5 structures in our DFT code, with a search for lower electronic states (141 atoms): 239 s on one H100.", "r²SCAN+rVV10 force constants by finite differences in our DFT code, 8 runs (29 to 141 atoms): 267 to 4,304 s each on 16 vCPUs (AMD EPYC, Intel Xeon, Intel Xeon 6975P-C).", "r²SCAN+rVV10 force constants by finite differences in our DFT code (15 atoms): 256 s on 8 vCPUs (AMD EPYC 9755).", "HSE06-D3(BJ) single point in our DFT code, with a search for lower electronic states (141 atoms): 20 s on one H100.", "ωB97M-V single point in our DFT code, with a search for lower electronic states (141 atoms): 55 s on one H100."]}